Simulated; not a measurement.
{"guest": "W", "face": "NiSi₂(111)", "about": "W in place of Si, from the face inwards. That bears on whether it gathers at the face of a growing film of NiSi2, or is buried in it. The face was cut from the crystal with a = 5.44 Å, with Si outermost.", "method": "Plane-wave PAW DFT in VASP 6.6.1, with its usual datasets at 450 eV. rev-vdW-DF2 made the structures, from the proposals of the learned potential PET-MAD. RPBE, BEEF-vdW and r²SCAN+rVV10 are single points on those, with all lengths scaled to each one's own lattice. The face is an ideal one, in a small cell with no other defect, and energies are electronic unless they say otherwise. The slab is Ni16Si32, 10.9 Å thick with its lowest 16 atoms held, in a cell of 0.51 nm² by 24.5 Å. Its k-mesh is 3×3 for structures and 5×5 for energies, which are extrapolated from a Gaussian smearing of 0.2 eV, and have a dipole correction. The slab's runs have no spin, and each state was tested for a magnet from one start in rev-vdW-DF2. Against rev-vdW-DF2's, lengths are +0.8% in RPBE, +0.3% in BEEF-vdW, -1.0% in r²SCAN+rVV10. The guest is counted from solid W, and the atom that it replaces from solid Si, which needn't be in equilibrium with this compound.", "search": "One Si atom was replaced in each of 4 of its planes. At each site, PET-MAD relaxed 32 starts up to 1.5 Å off the site, and DFT the lowest one or two that stayed within 2.4 Å of it and left the other atoms on theirs. Any structure in which whole planes of the film had slid was set aside, even if lower, since these values are for the unfaulted film. The guest may be lower between the atoms, on top of the face, or where a neighbour has filled the site, none of which is sought here, and nor is any barrier.", "known_errors": ["Our check against measurements, mostly quoted ones, had only lone atoms in pure metals, with no halogen and only two on a lattice site. It added the interstitials' zero-point energies. For the deepest H's energy against the enthalpy of solution in the bulk, in 14 cases (H), rev-vdW-DF2 was off by a mean 0.11 eV (24% of their mean size), and by 21% in the changes between them, which met our mark. The first figure is 42% in RPBE, 52% in BEEF-vdW and 23% in r²SCAN+rVV10. For the face's state against the deepest, beside the enthalpy of segregation, in 15 cases (C, S, Si and H), rev-vdW-DF2 was off by a mean 0.29 eV (23% of their mean size), and by 56% in the changes between them, which missed our mark. The first figure is 25% in RPBE, 25% in BEEF-vdW and 30% in r²SCAN+rVV10. Those on a lattice site were off by 0.70 eV (50%) and 0.75 eV (79%), against measurements that we had marked beforehand as weak.", "In random samples, the differences between a case's states and tops moved by a mean 0.01 eV (1% of their mean size) and at most 0.10 eV, in 174 cases, with two more k-points each way in rev-vdW-DF2. Lone atoms' formation energies then moved by a mean 0.01 eV (1% of their mean size) and at most 0.14 eV, in 171 cases. The Bader charges' grid wasn't tested.", "Our DFT code, a second code with its own datasets, differed on the energies between states and tops by a mean 0.02 eV (1% of their mean size) and at most 0.14 eV, in 122 cases, and in r²SCAN+rVV10 by a mean 0.02 eV (1% of their mean size) and at most 0.15 eV, in 122 cases. It didn't repeat the formation energies.", "On lattice sites, a larger slab moved those differences in rev-vdW-DF2 by a mean 0.11 eV (13% of their mean size) and at most 0.53 eV, in 18 cases, and the formation energies by a mean 0.09 eV (5% of their mean size) and at most 0.59 eV, in 20 cases.", "Between the atoms, a larger slab moved those differences in rev-vdW-DF2 by a mean 0.08 eV (4% of their mean size) and at most 0.37 eV, in 9 cases, and the formation energies by a mean 0.05 eV (4% of their mean size) and at most 0.20 eV, in 9 cases.", "With three times the starts, on the same potential, 1 of 119 states and 1 of 15 tops were new or over 0.05 eV lower."], "sites": [{"site_under_the_outermost_atoms_Å": 0.0, "the_guest_lies": "beside or over the vacancy, rather than in it", "formation_energy_eV": {"rev-vdW-DF2": 1.16, "RPBE": 0.89, "BEEF-vdW": 0.88, "r²SCAN+rVV10": 1.4, "range": "0.52 eV, 48% of their mean size", "signs": "agree"}, "energy_over_that_at_4.6_Å_eV": {"rev-vdW-DF2": -0.35, "RPBE": -0.46, "BEEF-vdW": -0.4, "r²SCAN+rVV10": -0.43, "range": "0.11 eV, 27% of their mean size", "signs": "agree"}, "in_rev-vdW-DF2": {"move_off_the_site_Å": 2.23, "height_over_the_clean_face's_outermost_atoms_Å": -2.23, "nearest_neighbours_Å": {"Si": [2.48, 2.48, 2.48, 2.49, 2.51, 2.51, 2.51], "Ni": [2.76, 2.76, 2.76, 2.77, 2.77, 2.77]}, "bader_charge_e": 0.19, "largest_move_of_a_film_atom_Å": 0.29, "it_and_its_neighbours_Å": "W 0.00 0.00 -2.23; Si -2.02 1.17 -3.04; Si 0.00 -2.34 -3.04; Si 2.03 1.17 -3.04; Si 0.00 0.00 -4.72; Si -1.97 -1.13 -1.15; Si 0.00 2.27 -1.16; Si 1.97 -1.14 -1.16; Ni 0.00 -2.29 -0.69; Ni 1.99 1.15 -0.69; Ni -1.98 1.15 -0.69; Ni 0.00 2.26 -3.82; Ni 1.96 -1.13 -3.81; Ni -1.96 -1.13 -3.82"}}, {"site_under_the_outermost_atoms_Å": 1.4, "the_guest_lies": "in the site", "formation_energy_eV": {"rev-vdW-DF2": 1.7, "RPBE": 1.62, "BEEF-vdW": 1.71, "r²SCAN+rVV10": 1.97, "range": "0.35 eV, 20% of their mean size", "signs": "agree"}, "energy_over_that_at_4.6_Å_eV": {"rev-vdW-DF2": 0.19, "RPBE": 0.28, "BEEF-vdW": 0.43, "r²SCAN+rVV10": 0.14, "range": "0.29 eV, 112% of their mean size", "signs": "agree"}, "in_rev-vdW-DF2": {"move_off_the_site_Å": 0.02, "height_over_the_clean_face's_outermost_atoms_Å": -1.43, "nearest_neighbours_Å": {"Ni": [2.4, 2.4, 2.4, 2.5], "Si": [2.62, 2.62, 2.62, 2.68, 2.68, 2.68]}, "bader_charge_e": 0.59, "largest_move_of_a_film_atom_Å": 0.16, "it_and_its_neighbours_Å": "W 0.00 0.00 -1.43; Ni 0.00 2.27 -0.66; Ni -1.97 -1.14 -0.66; Ni 1.97 -1.14 -0.66; Ni 0.00 0.00 -3.93; Si 1.92 1.11 -0.03; Si 0.00 -2.21 -0.03; Si -1.92 1.11 -0.03; Si 1.88 -1.09 -3.00; Si 0.00 2.18 -3.00; Si -1.88 -1.09 -3.00"}}, {"site_under_the_outermost_atoms_Å": 3.0, "the_guest_lies": "beside or over the vacancy, rather than in it", "formation_energy_eV": {"rev-vdW-DF2": 1.63, "RPBE": 1.43, "BEEF-vdW": 1.38, "r²SCAN+rVV10": 1.91, "range": "0.53 eV, 33% of their mean size", "signs": "agree"}, "energy_over_that_at_4.6_Å_eV": {"rev-vdW-DF2": 0.13, "RPBE": 0.09, "BEEF-vdW": 0.1, "r²SCAN+rVV10": 0.09, "range": "0.04 eV, 39% of their mean size", "signs": "agree"}, "in_rev-vdW-DF2": {"move_off_the_site_Å": 2.38, "height_over_the_clean_face's_outermost_atoms_Å": -2.24, "nearest_neighbours_Å": {"Si": [2.45, 2.45, 2.48, 2.48, 2.48, 2.48, 2.6], "Ni": [2.73, 2.74, 2.74, 2.8, 2.8, 2.84]}, "bader_charge_e": 0.1, "largest_move_of_a_film_atom_Å": 0.37, "it_and_its_neighbours_Å": "W 0.00 0.00 -2.24; Si 0.00 2.25 -1.28; Si 0.00 -0.16 -4.68; Si -2.04 1.16 -3.03; Si 2.04 1.16 -3.03; Si -1.95 -1.29 -1.41; Si 1.95 -1.29 -1.41; Si 0.00 -0.08 0.36; Ni 0.00 2.23 -3.82; Ni -1.95 1.03 -0.61; Ni 1.95 1.03 -0.61; Ni -2.01 -1.13 -3.83; Ni 2.01 -1.13 -3.83; Ni 0.00 -2.28 -0.54"}}, {"site_under_the_outermost_atoms_Å": 4.6, "the_guest_lies": "beside or over the vacancy, rather than in it", "formation_energy_eV": {"rev-vdW-DF2": 1.5, "RPBE": 1.34, "BEEF-vdW": 1.28, "r²SCAN+rVV10": 1.82, "range": "0.54 eV, 36% of their mean size", "signs": "agree"}, "in_rev-vdW-DF2": {"move_off_the_site_Å": 2.39, "height_over_the_clean_face's_outermost_atoms_Å": -2.23, "nearest_neighbours_Å": {"Si": [2.47, 2.47, 2.47, 2.5, 2.5, 2.5, 2.54], "Ni": [2.73, 2.73, 2.73, 2.82, 2.82, 2.82]}, "bader_charge_e": 0.09, "largest_move_of_a_film_atom_Å": 0.31, "it_and_its_neighbours_Å": "W 0.00 0.00 -2.23; Si 0.00 -2.25 -3.23; Si -1.95 1.13 -3.23; Si 1.95 1.13 -3.23; Si -2.03 -1.17 -1.35; Si 0.00 2.34 -1.35; Si 2.03 -1.17 -1.35; Si 0.00 0.00 0.31; Ni -1.95 1.13 -0.70; Ni 0.00 -2.26 -0.70; Ni 1.96 1.13 -0.70; Ni -2.02 -1.17 -3.81; Ni 0.00 2.33 -3.81; Ni 2.02 -1.17 -3.81"}}], "run_times": ["rev-vdW-DF2 single points on a crystal at several volumes in VASP, 3 runs (1 to 3 atoms): 395 to 471 s each on 16 vCPUs (AMD EPYC).", "RPBE single points on a crystal at several volumes in VASP, 3 runs (1 to 3 atoms): 21 to 51 s each on 16 vCPUs (AMD EPYC).", "BEEF-vdW single points on a crystal at several volumes in VASP, 3 runs (1 to 3 atoms): 228 to 430 s each on 16 vCPUs (AMD EPYC, Intel Xeon).", "r²SCAN+rVV10 single points on a crystal at several volumes in VASP, 3 runs (1 to 3 atoms): 94 to 367 s each on 16 vCPUs (AMD EPYC).", "a search with the learned potential PET-MAD, 5 runs (48 atoms): 31 to 74 s each on 16 vCPUs (AMD EPYC, Intel Xeon).", "rev-vdW-DF2 relaxation of a slab in VASP, with the learned potential PET-MAD choosing the steps, 6 runs (48 atoms): 210 to 532 s each on 16 vCPUs (AMD EPYC, Intel Xeon).", "rev-vdW-DF2 single point on a slab in VASP, with Bader's charges by critic2, 5 runs (48 atoms): 316 to 481 s each on 16 vCPUs (AMD EPYC, Intel Xeon).", "RPBE, BEEF-vdW and r²SCAN+rVV10 single points on a slab in VASP, 5 runs (48 atoms): 1,119 to 2,176 s each on 16 vCPUs (AMD EPYC).", "rev-vdW-DF2 test for spin in VASP, 5 runs (48 atoms): 558 to 818 s each on 16 vCPUs (AMD EPYC)."]}